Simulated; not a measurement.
{"material": "monolayer BiOBr on Nb(100)", "family": "contacts to monolayer semiconductors", "design": {"channel": "BiOBr", "contact": "Nb", "face": "(100)"}, "system": "monolayer BiOBr on Nb(100)", "channel": "BiOBr", "contact": "Nb", "contact_structure": "bcc", "contact_face": "(100)", "method": "One unstrained sheet on a slab of the contact, relaxed in r²SCAN+rVV10 by our DFT code, with 0.1 eV of Gaussian smearing, from a structure that the learned potential PET-MAD had chosen and relaxed. The Fermi level and the electrostatic potential are from r²SCAN+rVV10 single points in our DFT code. The work of separation is from r²SCAN+rVV10 single points on the whole and its two parts, in our DFT code. The free sheet's HSE06 band edges, from our DFT code, with spin–orbit shifts from HSE06 runs with and without the coupling in our DFT code, are placed by the electrostatic potential at the sheet's innermost atoms. The values are the cells' weighted mean. The check against measurements used spin–orbit shifts from r²SCAN+rVV10 in VASP, and wasn't repeated with the shifts that are used here.", "check_against_measurements": {"summary": "Against published spectra of 18 monolayers on clean conductors (such as those of Bruix et al.), hole barriers were 0.20 eV off (root mean square, and 0.64 at worst), and the change from one channel to another 0.13 eV off, while three monolayer transistors' electron barriers (Xing et al. and Liu et al.) were 0.16 to 0.63 eV under the calculated ones. The change from one contact to another is much less sure: in those spectra it was 0.23 eV off, no better than predicting no change (0.20), and in devices, mostly of thicker flakes that were calculated as one sheet, it was 0.34 eV off against 0.42, a gain that rests on one laboratory's series, with only 5 of 14 large calculated changes measured at half their size or more. One more measured contact gave no result, as its relaxation didn't settle. A later comparison, with one spectrum each of MoSSe, WSSe, PtTe₂, phosphorene, arsenene and PbI₂ (such as that of Sakano et al.), was worse: their hole barriers were 0.38 eV off (0.73 for phosphorene), and a change of channel 0.41 eV, against 0.73 for predicting none. Beyond those, only the dichalcogenides of Mo and W, PtSe₂, InSe and GaSe were compared. The other properties, the metallic compounds and most of the other contacts weren't.", "properties": {"electron barrier": {"bar": "missed, with an error of 0.23 eV in a change of contact in spectra, against 0.20 for predicting no change, though it met the bar in devices and, over all the spectra, for a change of channel", "least_change_taken_as_resolved": "0.45 eV"}, "hole barrier": {"bar": "missed, with an error of 0.23 eV in a change of contact in spectra, against 0.20 for predicting no change, though it met the bar in devices and, over all the spectra, for a change of channel", "least_change_taken_as_resolved": "0.45 eV"}}, "failed": {"a barrier's change between two contacts, against spectra": "an error in a change of 0.23 eV, against a bar of 0.40 and 0.20 for predicting no change, though it beat that against devices"}}, "limits": "This is an ideal, clean and static contact to an undoped sheet, unlike a metal that is evaporated straight onto one. The free sheet's edges are moved rigidly, which leaves out the contact's screening of the gap and the mixing of their states. Barriers read from transistors can be far lower. Only pure Fe, Co and Ni have spin, and no charge density wave is looked for, though a contact's free top layer can relax into one. The sheet can shift one thin slab's work function by up to about 0.3 eV.", "caution": "Some of these results are doubtful; see the notes after them.", "definitions": "The electron barrier is the sheet's conduction edge less the Fermi level, and the hole barrier the Fermi level less its valence edge. The spacing is between the two facing planes of atoms. The work of separation parts the two without letting either relax.", "free_sheet": {"structure": "matlockite type", "lattice_A": [3.898, 3.898], "ionisation_energy_eV": 7.879, "electron_affinity_eV": 4.886}, "values": {"electron_barrier_eV": -0.867, "hole_barrier_eV": 3.86, "work_function_of_slab_underside_eV": 3.723, "vacuum_level_change_on_adding_sheet_eV": 0.398, "rigid_work_of_separation_J_per_m2": 0.971, "spacing_between_outer_planes_A": 2.45}, "cells": [{"contact_thickness": "5 planes", "contact_strains": [-0.0155, -0.0155], "area_A2": 136.78, "weight": 0.5, "values": {"electron_barrier_eV": -0.872, "hole_barrier_eV": 3.865, "work_function_of_slab_underside_eV": 3.705, "vacuum_level_change_on_adding_sheet_eV": 0.407, "rigid_work_of_separation_J_per_m2": 0.944, "spacing_between_outer_planes_A": 2.466}, "largest_force_eV_per_A": 0.018, "structure_from_learned_potential": {"cell_A": [[11.695, 0.0, 0.0], [0.0, 11.695, 0.0], [0.0, 0.0, 28.81]], "symbols": ["Bi", "Br", "Bi", "O", "O", "Br", "Bi", "Br", "Bi", "O", "O", "Br", "Bi", "Br", "Bi", "O", "O", "Br", "Bi", "Br", "Bi", "O", "O", "Br", "Bi", "Br", "Bi", "O", "O", "Br", "Bi", "Br", "Bi", "O", "O", "Br", "Bi", "Br", "Bi", "O", "O", "Br", "Bi", "Br", "Bi", "O", "O", "Br", "Bi", "Br", "Bi", "O", "O", "Br", "Nb", "Nb", "Nb", "Nb", "Nb", "Nb", "Nb", "Nb", "Nb", "Nb", "Nb", "Nb", "Nb", "Nb", "Nb", "Nb", "Nb", "Nb", "Nb", "Nb", "Nb", "Nb", "Nb", "Nb", "Nb", "Nb", "Nb", "Nb", "Nb", "Nb", "Nb", "Nb", "Nb", "Nb", "Nb", "Nb", "Nb", "Nb", "Nb", "Nb", "Nb", "Nb", "Nb", "Nb", "Nb", "Nb", "Nb", "Nb", "Nb", "Nb", "Nb", "Nb", "Nb", "Nb", "Nb", "Nb", "Nb", "Nb", "Nb", "Nb", "Nb", "Nb", "Nb", "Nb", "Nb"], "positions_A": [[8.252, 1.662, 20.222], [10.185, 3.612, 21.806], [10.19, 3.609, 17.724], [8.254, 3.616, 18.932], [10.206, 1.661, 18.921], [8.282, 1.694, 16.065], [8.247, 5.571, 20.225], [10.182, 7.506, 21.808], [10.195, 7.507, 17.72], [8.245, 7.522, 18.925], [10.193, 5.569, 18.918], [8.211, 5.597, 16.067], [8.247, 9.466, 20.214], [10.195, 11.416, 21.807], [10.191, 11.41, 17.716], [8.253, 11.409, 18.916], [10.198, 9.47, 18.922], [8.311, 9.564, 15.887], [12.144, 1.661, 20.214], [14.097, 3.603, 21.81], [14.094, 3.621, 17.729], [12.142, 3.613, 18.926], [14.092, 1.653, 18.919], [12.255, 1.598, 15.888], [12.136, 5.566, 20.217], [14.09, 7.5, 21.808], [14.096, 7.512, 17.723], [12.131, 7.513, 18.926], [14.079, 5.56, 18.929], [12.039, 5.621, 15.887], [12.141, 9.462, 20.212], [14.1, 11.403, 21.804], [14.093, 11.414, 17.721], [12.155, 11.405, 18.922], [14.088, 9.446, 18.924], [12.146, 9.453, 15.614], [16.036, 1.657, 20.226], [18.0, 3.61, 21.8], [17.989, 3.615, 17.752], [16.031, 3.608, 18.937], [17.993, 1.652, 18.933], [16.072, 1.623, 16.064], [16.032, 5.568, 20.227], [17.992, 7.5, 21.808], [17.995, 7.509, 17.727], [16.032, 7.51, 18.922], [17.985, 5.571, 18.935], [16.002, 5.531, 16.067], [16.037, 9.458, 20.217], [18.0, 11.411, 21.807], [17.985, 11.414, 17.727], [16.042, 11.397, 18.927], [17.989, 9.458, 18.924], [15.98, 9.353, 15.885], [0.803, 7.299, 13.535], [2.611, 9.81, 13.532], [0.095, -0.091, 13.537], [1.705, 2.721, 13.446], [3.55, 5.329, 13.411], [5.42, 8.202, 13.445], [7.184, 10.707, 13.446], [4.573, 0.859, 13.411], [6.298, 3.607, 13.371], [8.027, 6.349, 13.41], [9.991, 9.111, 13.54], [9.047, 1.88, 13.412], [10.893, 4.489, 13.448], [0.451, 9.448, 11.849], [2.252, 0.444, 11.968], [11.266, 2.238, 11.887], [1.329, 4.963, 11.889], [3.139, 7.646, 11.969], [4.936, 10.329, 11.887], [6.773, 1.352, 11.919], [4.047, 3.125, 11.917], [5.822, 5.853, 11.918], [7.661, 8.57, 11.889], [9.455, 11.253, 11.965], [8.548, 4.077, 11.918], [10.344, 6.76, 11.969], [0.0, 0.0, 10.214], [1.799, 2.699, 10.214], [10.796, 4.498, 10.214], [0.9, 7.197, 10.214], [2.699, 9.896, 10.214], [4.498, 0.9, 10.214], [6.298, 3.599, 10.214], [3.599, 5.398, 10.214], [5.398, 8.097, 10.214], [7.197, 10.796, 10.214], [8.996, 1.799, 10.214], [8.097, 6.298, 10.214], [9.896, 8.996, 10.214], [11.246, 2.249, 8.507], [1.35, 4.948, 8.507], [10.346, 6.747, 8.507], [0.45, 9.446, 8.507], [2.249, 0.45, 8.507], [4.048, 3.149, 8.507], [5.848, 5.848, 8.507], [3.149, 7.647, 8.507], [4.948, 10.346, 8.507], [6.747, 1.35, 8.507], [8.547, 4.048, 8.507], [7.647, 8.547, 8.507], [9.446, 11.246, 8.507], [10.796, 4.498, 7.0], [0.9, 7.197, 7.0], [9.896, 8.996, 7.0], [0.0, 0.0, 7.0], [1.799, 2.699, 7.0], [3.599, 5.398, 7.0], [5.398, 8.097, 7.0], [2.699, 9.896, 7.0], [4.498, 0.9, 7.0], [6.298, 3.599, 7.0], [8.097, 6.298, 7.0], [7.197, 10.796, 7.0], [8.996, 1.799, 7.0]]}, "structure_after_dft": {"cell_A": [[11.695, 0.0, 0.0], [0.0, 11.695, 0.0], [0.0, 0.0, 28.81]], "symbols": ["Bi", "Br", "Bi", "O", "O", "Br", "Bi", "Br", "Bi", "O", "O", "Br", "Bi", "Br", "Bi", "O", "O", "Br", "Bi", "Br", "Bi", "O", "O", "Br", "Bi", "Br", "Bi", "O", "O", "Br", "Bi", "Br", "Bi", "O", "O", "Br", "Bi", "Br", "Bi", "O", "O", "Br", "Bi", "Br", "Bi", "O", "O", "Br", "Bi", "Br", "Bi", "O", "O", "Br", "Nb", "Nb", "Nb", "Nb", "Nb", "Nb", "Nb", "Nb", "Nb", "Nb", "Nb", "Nb", "Nb", "Nb", "Nb", "Nb", "Nb", "Nb", "Nb", "Nb", "Nb", "Nb", "Nb", "Nb", "Nb", "Nb", "Nb", "Nb", "Nb", "Nb", "Nb", "Nb", "Nb", "Nb", "Nb", "Nb", "Nb", "Nb", "Nb", "Nb", "Nb", "Nb", "Nb", "Nb", "Nb", "Nb", "Nb", "Nb", "Nb", "Nb", "Nb", "Nb", "Nb", "Nb", "Nb", "Nb", "Nb", "Nb", "Nb", "Nb", "Nb", "Nb", "Nb", "Nb", "Nb"], "positions_A": [[8.255, 1.658, 20.204], [10.193, 3.615, 21.775], [10.202, 3.607, 17.722], [8.265, 3.616, 18.924], [10.213, 1.657, 18.92], [8.283, 1.684, 16.055], [8.256, 5.568, 20.204], [10.192, 7.514, 21.779], [10.204, 7.502, 17.716], [8.256, 7.525, 18.92], [10.202, 5.57, 18.915], [8.231, 5.595, 16.056], [8.255, 9.46, 20.203], [10.201, 11.418, 21.779], [10.19, 11.406, 17.715], [8.258, 11.407, 18.914], [10.204, 9.47, 18.925], [8.315, 9.542, 15.874], [12.148, 1.658, 20.203], [14.107, 3.609, 21.775], [14.095, 3.618, 17.722], [12.149, 3.612, 18.921], [14.095, 1.655, 18.914], [12.231, 1.594, 15.872], [12.15, 5.567, 20.204], [14.096, 7.502, 21.78], [14.107, 7.514, 17.715], [12.14, 7.516, 18.926], [14.084, 5.568, 18.921], [12.065, 5.624, 15.874], [12.149, 9.461, 20.203], [14.107, 11.409, 21.78], [14.094, 11.418, 17.716], [12.158, 11.405, 18.924], [14.093, 9.451, 18.925], [12.148, 9.455, 15.643], [16.041, 1.658, 20.204], [17.994, 3.612, 21.769], [17.996, 3.613, 17.747], [16.032, 3.61, 18.924], [18.0, 1.649, 18.923], [16.068, 1.629, 16.052], [16.042, 5.568, 20.205], [17.993, 7.505, 21.776], [18.001, 7.514, 17.723], [16.039, 7.514, 18.916], [17.993, 5.577, 18.924], [16.012, 5.542, 16.053], [16.042, 9.462, 20.204], [18.0, 11.421, 21.775], [17.991, 11.407, 17.721], [16.041, 11.396, 18.92], [17.996, 9.461, 18.921], [15.981, 9.376, 15.871], [0.761, 7.368, 13.616], [2.532, 9.775, 13.615], [0.136, -0.163, 13.618], [1.714, 2.654, 13.381], [3.59, 5.4, 13.398], [5.346, 8.18, 13.381], [7.249, 10.713, 13.382], [4.496, 0.89, 13.399], [6.298, 3.599, 13.408], [8.098, 6.307, 13.398], [10.065, 9.133, 13.619], [9.008, 1.799, 13.399], [10.881, 4.553, 13.384], [0.45, 9.448, 11.82], [2.262, 0.428, 11.963], [11.245, 2.246, 11.891], [1.35, 4.955, 11.89], [3.123, 7.636, 11.969], [4.943, 10.348, 11.89], [6.757, 1.347, 11.924], [4.046, 3.14, 11.924], [5.838, 5.851, 11.923], [7.652, 8.546, 11.892], [9.472, 11.258, 11.966], [8.55, 4.058, 11.924], [10.333, 6.773, 11.964], [0.0, 0.0, 10.22], [1.799, 2.699, 10.22], [10.796, 4.498, 10.22], [0.9, 7.197, 10.22], [2.699, 9.896, 10.22], [4.498, 0.9, 10.22], [6.298, 3.599, 10.22], [3.599, 5.398, 10.22], [5.398, 8.097, 10.22], [7.197, 10.796, 10.22], [8.996, 1.799, 10.22], [8.097, 6.298, 10.22], [9.896, 8.996, 10.22], [11.246, 2.249, 8.534], [1.35, 4.948, 8.534], [10.346, 6.747, 8.534], [0.45, 9.446, 8.534], [2.249, 0.45, 8.534], [4.048, 3.149, 8.534], [5.848, 5.848, 8.534], [3.149, 7.647, 8.534], [4.948, 10.346, 8.534], [6.747, 1.35, 8.534], [8.547, 4.048, 8.534], [7.647, 8.547, 8.534], [9.446, 11.246, 8.534], [10.796, 4.498, 7.059], [0.9, 7.197, 7.059], [9.896, 8.996, 7.059], [0.0, 0.0, 7.059], [1.799, 2.699, 7.059], [3.599, 5.398, 7.059], [5.398, 8.097, 7.059], [2.699, 9.896, 7.059], [4.498, 0.9, 7.059], [6.298, 3.599, 7.059], [8.097, 6.298, 7.059], [7.197, 10.796, 7.059], [8.996, 1.799, 7.059]]}}, {"contact_thickness": "6 planes", "contact_strains": [-0.0155, -0.0155], "area_A2": 136.78, "weight": 0.5, "values": {"electron_barrier_eV": -0.862, "hole_barrier_eV": 3.855, "work_function_of_slab_underside_eV": 3.741, "vacuum_level_change_on_adding_sheet_eV": 0.389, "rigid_work_of_separation_J_per_m2": 0.999, "spacing_between_outer_planes_A": 2.434}, "largest_force_eV_per_A": 0.039, "structure_from_learned_potential": {"cell_A": [[11.695, 0.0, 0.0], [0.0, 11.695, 0.0], [0.0, 0.0, 30.514]], "symbols": ["Bi", "Br", "Bi", "O", "O", "Br", "Bi", "Br", "Bi", "O", "O", "Br", "Bi", "Br", "Bi", "O", "O", "Br", "Bi", "Br", "Bi", "O", "O", "Br", "Bi", "Br", "Bi", "O", "O", "Br", "Bi", "Br", "Bi", "O", "O", "Br", "Bi", "Br", "Bi", "O", "O", "Br", "Bi", "Br", "Bi", "O", "O", "Br", "Bi", "Br", "Bi", "O", "O", "Br", "Nb", "Nb", "Nb", "Nb", "Nb", "Nb", "Nb", "Nb", "Nb", "Nb", "Nb", "Nb", "Nb", "Nb", "Nb", "Nb", "Nb", "Nb", "Nb", "Nb", "Nb", "Nb", "Nb", "Nb", "Nb", "Nb", "Nb", "Nb", "Nb", "Nb", "Nb", "Nb", "Nb", "Nb", "Nb", "Nb", "Nb", "Nb", "Nb", "Nb", "Nb", "Nb", "Nb", "Nb", "Nb", "Nb", "Nb", "Nb", "Nb", "Nb", "Nb", "Nb", "Nb", "Nb", "Nb", "Nb", "Nb", "Nb", "Nb", "Nb", "Nb", "Nb", "Nb", "Nb", "Nb", "Nb", "Nb", "Nb", "Nb", "Nb", "Nb", "Nb", "Nb", "Nb", "Nb", "Nb", "Nb", "Nb"], "positions_A": [[6.456, 10.659, 21.927], [8.392, 12.606, 23.511], [8.394, 12.607, 19.428], [6.459, 12.614, 20.637], [8.411, 10.66, 20.625], [6.488, 10.692, 17.771], [6.451, 14.568, 21.929], [8.394, 16.508, 23.508], [8.398, 16.503, 19.424], [6.449, 16.519, 20.63], [8.398, 14.566, 20.622], [6.416, 14.596, 17.772], [6.453, 18.464, 21.918], [8.401, 20.415, 23.51], [8.395, 20.409, 19.42], [6.459, 20.406, 20.62], [8.402, 18.468, 20.623], [6.518, 18.562, 17.587], [10.35, 10.658, 21.917], [12.304, 12.598, 23.512], [12.301, 12.617, 19.432], [10.348, 12.611, 20.628], [12.297, 10.651, 20.621], [10.458, 10.59, 17.586], [10.342, 14.564, 21.92], [12.296, 16.498, 23.509], [12.302, 16.507, 19.425], [10.336, 16.51, 20.627], [12.285, 14.557, 20.631], [10.242, 14.622, 17.585], [10.346, 18.459, 21.913], [12.311, 20.403, 23.51], [12.3, 20.413, 19.424], [10.36, 20.403, 20.624], [12.294, 18.443, 20.626], [10.35, 18.45, 17.323], [14.242, 10.655, 21.93], [16.196, 12.597, 23.505], [16.195, 12.612, 19.454], [14.236, 12.607, 20.64], [16.199, 10.65, 20.636], [14.28, 10.619, 17.769], [14.238, 14.564, 21.931], [16.194, 16.5, 23.514], [16.201, 16.505, 19.43], [14.238, 16.507, 20.624], [16.191, 14.568, 20.639], [14.207, 14.526, 17.77], [14.242, 18.455, 21.919], [16.202, 20.413, 23.509], [16.191, 20.412, 19.431], [14.247, 20.394, 20.63], [16.196, 18.455, 20.628], [14.18, 18.351, 17.585], [0.795, 7.094, 15.248], [2.781, 9.844, 15.111], [-0.118, 0.023, 15.155], [1.736, 2.617, 15.115], [3.624, 5.529, 15.155], [5.383, 7.979, 15.155], [7.259, 10.886, 15.115], [4.497, 0.91, 15.067], [6.218, 3.662, 15.112], [8.211, 6.436, 15.259], [9.996, 8.886, 15.255], [9.118, 1.787, 15.155], [10.689, 4.619, 15.251], [0.452, 9.436, 13.659], [2.246, 0.423, 13.607], [11.224, 2.268, 13.569], [1.338, 4.946, 13.658], [3.134, 7.629, 13.568], [4.976, 10.347, 13.61], [6.75, 1.381, 13.61], [4.02, 3.156, 13.61], [5.865, 5.872, 13.569], [7.657, 8.556, 13.651], [9.468, 11.232, 13.568], [8.545, 4.066, 13.661], [10.348, 6.749, 13.524], [0.0, 0.0, 11.941], [1.799, 2.699, 11.941], [10.796, 4.498, 11.941], [0.9, 7.197, 11.941], [2.699, 9.896, 11.941], [4.498, 0.9, 11.941], [6.298, 3.599, 11.941], [3.599, 5.398, 11.941], [5.398, 8.097, 11.941], [7.197, 10.796, 11.941], [8.996, 1.799, 11.941], [8.097, 6.298, 11.941], [9.896, 8.996, 11.941], [11.246, 2.249, 10.19], [1.35, 4.948, 10.19], [10.346, 6.747, 10.19], [0.45, 9.446, 10.19], [2.249, 0.45, 10.19], [4.048, 3.149, 10.19], [5.848, 5.848, 10.19], [3.149, 7.647, 10.19], [4.948, 10.346, 10.19], [6.747, 1.35, 10.19], [8.547, 4.048, 10.19], [7.647, 8.547, 10.19], [9.446, 11.246, 10.19], [10.796, 4.498, 8.522], [0.9, 7.197, 8.522], [9.896, 8.996, 8.522], [0.0, 0.0, 8.522], [1.799, 2.699, 8.522], [3.599, 5.398, 8.522], [5.398, 8.097, 8.522], [2.699, 9.896, 8.522], [4.498, 0.9, 8.522], [6.298, 3.599, 8.522], [8.097, 6.298, 8.522], [7.197, 10.796, 8.522], [8.996, 1.799, 8.522], [10.346, 6.747, 7.0], [0.45, 9.446, 7.0], [9.446, 11.246, 7.0], [11.246, 2.249, 7.0], [1.35, 4.948, 7.0], [3.149, 7.647, 7.0], [4.948, 10.346, 7.0], [2.249, 0.45, 7.0], [4.048, 3.149, 7.0], [5.848, 5.848, 7.0], [7.647, 8.547, 7.0], [6.747, 1.35, 7.0], [8.547, 4.048, 7.0]]}, "structure_after_dft": {"cell_A": [[11.695, 0.0, 0.0], [0.0, 11.695, 0.0], [0.0, 0.0, 30.514]], "symbols": ["Bi", "Br", "Bi", "O", "O", "Br", "Bi", "Br", "Bi", "O", "O", "Br", "Bi", "Br", "Bi", "O", "O", "Br", "Bi", "Br", "Bi", "O", "O", "Br", "Bi", "Br", "Bi", "O", "O", "Br", "Bi", "Br", "Bi", "O", "O", "Br", "Bi", "Br", "Bi", "O", "O", "Br", "Bi", "Br", "Bi", "O", "O", "Br", "Bi", "Br", "Bi", "O", "O", "Br", "Nb", "Nb", "Nb", "Nb", "Nb", "Nb", "Nb", "Nb", "Nb", "Nb", "Nb", "Nb", "Nb", "Nb", "Nb", "Nb", "Nb", "Nb", "Nb", "Nb", "Nb", "Nb", "Nb", "Nb", "Nb", "Nb", "Nb", "Nb", "Nb", "Nb", "Nb", "Nb", "Nb", "Nb", "Nb", "Nb", "Nb", "Nb", "Nb", "Nb", "Nb", "Nb", "Nb", "Nb", "Nb", "Nb", "Nb", "Nb", "Nb", "Nb", "Nb", "Nb", "Nb", "Nb", "Nb", "Nb", "Nb", "Nb", "Nb", "Nb", "Nb", "Nb", "Nb", "Nb", "Nb", "Nb", "Nb", "Nb", "Nb", "Nb", "Nb", "Nb", "Nb", "Nb", "Nb", "Nb", "Nb", "Nb"], "positions_A": [[6.464, 10.655, 21.899], [8.39, 12.624, 23.478], [8.404, 12.607, 19.422], [6.468, 12.617, 20.615], [8.42, 10.656, 20.617], [6.49, 10.679, 17.733], [6.464, 14.572, 21.9], [8.392, 16.515, 23.481], [8.421, 16.512, 19.412], [6.463, 16.527, 20.616], [8.41, 14.57, 20.607], [6.441, 14.598, 17.736], [6.456, 18.462, 21.903], [8.408, 20.421, 23.483], [8.405, 20.393, 19.414], [6.462, 20.405, 20.608], [8.41, 18.472, 20.632], [6.523, 18.535, 17.559], [10.353, 10.663, 21.901], [12.314, 12.609, 23.478], [12.302, 12.619, 19.418], [10.354, 12.613, 20.613], [12.297, 10.656, 20.606], [10.427, 10.586, 17.556], [10.357, 14.564, 21.901], [12.298, 16.5, 23.483], [12.303, 16.529, 19.412], [10.344, 16.517, 20.632], [12.287, 14.57, 20.615], [10.276, 14.631, 17.559], [10.355, 18.461, 21.917], [12.322, 20.413, 23.48], [12.286, 20.409, 19.41], [10.365, 20.406, 20.632], [12.299, 18.45, 20.633], [10.354, 18.458, 17.214], [14.243, 10.654, 21.899], [16.198, 12.61, 23.458], [16.201, 12.613, 19.444], [14.238, 12.609, 20.614], [16.205, 10.651, 20.614], [14.267, 10.626, 17.73], [14.242, 14.57, 21.898], [16.2, 16.5, 23.479], [16.21, 16.512, 19.422], [14.245, 16.517, 20.608], [16.197, 14.575, 20.615], [14.215, 14.548, 17.731], [14.252, 18.461, 21.902], [16.207, 20.425, 23.478], [16.193, 20.41, 19.42], [14.245, 20.394, 20.616], [16.201, 18.461, 20.613], [14.182, 18.382, 17.554], [0.763, 7.102, 15.27], [2.739, 9.854, 15.102], [-0.096, -0.014, 15.133], [1.756, 2.658, 15.102], [3.58, 5.483, 15.127], [5.419, 8.009, 15.129], [7.243, 10.829, 15.099], [4.498, 0.901, 15.097], [6.263, 3.638, 15.102], [8.243, 6.395, 15.277], [9.992, 8.854, 15.271], [9.099, 1.826, 15.133], [10.686, 4.654, 15.275], [0.459, 9.427, 13.632], [2.242, 0.437, 13.601], [11.24, 2.257, 13.568], [1.327, 4.939, 13.634], [3.144, 7.64, 13.571], [4.962, 10.339, 13.601], [6.756, 1.362, 13.604], [4.036, 3.155, 13.601], [5.853, 5.854, 13.573], [7.668, 8.555, 13.631], [9.453, 11.242, 13.569], [8.538, 4.07, 13.63], [10.347, 6.75, 13.488], [0.0, 0.0, 11.968], [1.799, 2.699, 11.968], [10.796, 4.498, 11.968], [0.9, 7.197, 11.968], [2.699, 9.896, 11.968], [4.498, 0.9, 11.968], [6.298, 3.599, 11.968], [3.599, 5.398, 11.968], [5.398, 8.097, 11.968], [7.197, 10.796, 11.968], [8.996, 1.799, 11.968], [8.097, 6.298, 11.968], [9.896, 8.996, 11.968], [11.246, 2.249, 10.202], [1.35, 4.948, 10.202], [10.346, 6.747, 10.202], [0.45, 9.446, 10.202], [2.249, 0.45, 10.202], [4.048, 3.149, 10.202], [5.848, 5.848, 10.202], [3.149, 7.647, 10.202], [4.948, 10.346, 10.202], [6.747, 1.35, 10.202], [8.547, 4.048, 10.202], [7.647, 8.547, 10.202], [9.446, 11.246, 10.202], [10.796, 4.498, 8.561], [0.9, 7.197, 8.561], [9.896, 8.996, 8.561], [0.0, 0.0, 8.561], [1.799, 2.699, 8.561], [3.599, 5.398, 8.561], [5.398, 8.097, 8.561], [2.699, 9.896, 8.561], [4.498, 0.9, 8.561], [6.298, 3.599, 8.561], [8.097, 6.298, 8.561], [7.197, 10.796, 8.561], [8.996, 1.799, 8.561], [10.346, 6.747, 7.059], [0.45, 9.446, 7.059], [9.446, 11.246, 7.059], [11.246, 2.249, 7.059], [1.35, 4.948, 7.059], [3.149, 7.647, 7.059], [4.948, 10.346, 7.059], [2.249, 0.45, 7.059], [4.048, 3.149, 7.059], [5.848, 5.848, 7.059], [7.647, 8.547, 7.059], [6.747, 1.35, 7.059], [8.547, 4.048, 7.059]]}}], "notes_on_the_results": {"notes": ["in the second cell, the atoms of the sheet's lowest plane lie from 2.05 to 2.57 Å over the contact's top plane, and the barriers are means over places that differ by up to 0.04 eV", "in the slab's own method the sheet's conduction edge lies at −0.69 eV from the Fermi level, so with 0.1 eV of smearing electrons enter that band and hold the Fermi level there; the electron barrier uses HSE06's edge with its spin–orbit shift, which lies at −0.18 eV from that one", "a negative electron barrier means that there is none, and its size is overstated, by up to 0.18 eV, since in the slab's own method, which has no spin–orbit coupling, that band begins to fill so much later", "a bond in the sheet has changed by over 10%, so the barriers only say where the free sheet's edges would lie"]}, "run_times": ["starting structure from the learned potential PET-MAD, 2 runs (119 to 132 atoms): 123 to 130 s each on 16 vCPUs (AMD EPYC).", "r²SCAN+rVV10 relaxation in our DFT code, 2 runs (119 to 132 atoms): 506 to 1,152 s each on 60 vCPUs (AMD EPYC).", "r²SCAN+rVV10 single point in our DFT code, 2 runs (119 to 132 atoms): 168 to 531 s each on 60 vCPUs (AMD EPYC, Intel Xeon).", "r²SCAN+rVV10 single points on the whole and its two parts in our DFT code, 2 runs (119 to 132 atoms): 266 to 277 s each on 60 vCPUs (AMD EPYC, Intel Xeon).", "HSE06 run on the free sheet of BiOBr for its spin–orbit shifts, without the coupling, started from r²SCAN, in our DFT code (6 atoms): 557 s on 16 vCPUs (Intel Xeon).", "HSE06 run on the free sheet of BiOBr for its spin–orbit shifts, with the coupling, started from r²SCAN, in our DFT code (6 atoms): 3,389 s on 16 vCPUs (Intel Xeon)."]}